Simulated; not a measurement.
{"formula": "AcAlRuO6", "space_group": "P-31c", "property": "relaxed structure and formation energy", "method": {"name": "r²SCAN", "program": "dft", "known_error": "On oxides and halides in our tests, it missed measured formation enthalpies by 0.07 eV per atom and volumes by 1% on average."}, "notes": ["A learned potential took the relaxation's first steps, and DFT finished it. No distortion of lower symmetry was looked for, except any that an order of spins or orbitals brings, so the crystal may be unstable against one.", "The values with spin–orbit coupling rest on a further run, with no atom moved and the spins started along c. All the others leave it out.", "The hull is built from a list of measured and predicted phases of these elements, in the same method. Most of those were relaxed by a learned potential and then loosely by DFT, which in a few left the potential's cell as it was.", "In our tests the cohesive energies of 22 transition metals missed by 0.4 eV per atom on average, and a compound carries its elements' errors in proportion.", "The formation energy is relative to fcc Al, fcc Ac, hcp Ru and O₂ molecules.", "Our list of phases has no other structure of this formula, so none was compared.", "Actinium has no stable isotope, so this crystal is radioactive.", "Its gap is called direct or indirect in the zone of the magnetic cell, which is twice as large as the crystal's primitive cell and folds its bands.", "The magnetic orders were compared without spin–orbit coupling, which is strong on Ru, and can change which is lowest.", "r²SCAN can choose the wrong magnetic order, or give one to a crystal that really has none."], "caution": "Some of these results are doubtful; see the notes after them.", "structure": {"cell": {"a": 5.065, "c": 10.689}, "sites": [["Al", "2c", "1/3", "2/3", 0.25], ["Ac", "2b", 0, 0, 0], ["Ru", "2d", "2/3", "1/3", 0.25], ["O", "12i", 0.0022, 0.3889, 0.1493]], "relaxed_in": "r²SCAN", "before_relaxation": {"source": "a calculated one from the Alexandria database", "space_group": "P-31c", "cell": {"a": 5.122, "c": 10.733}, "sites": [["Al", "2c", "1/3", "2/3", 0.25], ["Ac", "2b", 0, 0, 0], ["Ru", "2d", "2/3", "1/3", 0.25], ["O", "12i", 0.0039, 0.3846, 0.1491]]}}, "values": {"formation_energy_eV_per_atom": -2.401, "energy_above_hull_meV_per_atom": 26, "cohesive_energy_eV_per_atom": 5.79, "band_gap_eV": 0.3, "gap_is_direct": false, "least_direct_gap_eV": 0.32, "density_g_per_cm3": 6.31, "volume_Å3_per_atom": 13.19, "magnetic_order": "antiferromagnetic", "kind_of_order_is_decided_in_this_method": true, "net_moment_μB_per_formula_unit": 0.0, "formation_energy_with_spin_orbit_eV_per_atom": -2.401, "band_gap_with_spin_orbit_eV": 0.3, "dimensions_of_bonding": 3, "is_polar": false, "nearest_neighbours_Å": {"Al–O": 1.9, "Ru–O": 1.91, "Ac–O": 2.53}, "neighbours": {"Al": "6 O at 1.90 Å [AlO₆ octahedron, angles 80 to 100°]", "Ac": "6 O at 2.53 Å [AcO₆ octahedron, angles 84 to 96°]", "Ru": "6 O at 1.91 Å [RuO₆ octahedron, angles 79 to 100°]", "O": "1 Al at 1.90 Å, 1 Ru at 1.91 Å (Al–O–Ru 100°) and 1 Ac at 2.53 Å"}, "shortest_distances_of_other_pairs_Å": {"Al–Ru": 2.92, "Al–Ac": 3.96, "Ac–Ru": 3.96}, "lowest_mixture_of_other_formulas": [{"formula": "Ac3Ru2O10", "space_group": "C2/m", "share_of_atoms": 0.333, "formation_energy_eV_per_atom": -2.457, "structure_is_by_analogy": true}, {"formula": "Ac4Ru6O19", "space_group": "I23", "share_of_atoms": 0.322, "formation_energy_eV_per_atom": -2.134, "structure_is_by_analogy": true}, {"formula": "Al2O3", "space_group": "R-3c", "share_of_atoms": 0.278, "formation_energy_eV_per_atom": -3.308, "structure_is_from": "the Materials Project"}, {"formula": "O2", "space_group": "C2/m", "share_of_atoms": 0.067, "formation_energy_eV_per_atom": -0.028, "structure_is_from": "the Materials Project"}], "energy_above_that_mixture_meV_per_atom": 26}, "notes_on_the_results": {"notes": ["Through its 6 O, Al shares edges with 3 Ru, and corners with 6 Ac. Through its 6 O, Ac shares corners with 6 Al and 6 Ru. Through its 6 O, Ru shares edges with 3 Al, and corners with 6 Ac.", "In its magnetic order, a distortion strains the crystal by up to 2.2% and shifts atoms by up to 0.07 Å, which is averaged out in the structure that is given. Before that averaging, Ru has 6 O (2 at 1.87, 2 at 1.93 and 2 at 1.94 Å).", "Spin–orbit coupling changes the gap by at most a third, and on average narrows the direct gaps by under a third of the least one, so the bands are taken not to be inverted by it. Its band edges weren't searched for again with spin–orbit coupling, so its gap with that may be too wide.", "Without a U, the gap in r²SCAN of a compound with moments on an open d shell can be several times too narrow."]}, "run_times": {"relaxation_and_ground_state": ["The learned potential PET-MAD, first guess at the structure, which DFT may not use (18 atoms): 13 s on 4 vCPUs (Intel Xeon).", "r²SCAN single point, 6 runs (18 atoms): from 18 s (147 k-points, light settings) to 78 s (147 k-points, spin-polarised, light settings) on 4 vCPUs (Intel Xeon), summing to 4.2 min.", "r²SCAN single point, 18 runs (spin-polarised): from 10 s (18 atoms, 108 k-points, light settings) to 9.3 min (36 atoms, 300 k-points) on 16 vCPUs, summing to 28 min.", "r²SCAN relaxation, 3 runs (spin-polarised): from 90 s (18 atoms, 256 k-points, 6 steps) to 20 min (36 atoms, 90 k-points, 12 steps) on 16 vCPUs (Intel Xeon), summing to 33 min.", "r²SCAN single point with band energies, 3 runs (36 atoms, spin-polarised): from 75 s (36 k-points, bands at 14 k-points) to 7.7 min (300 k-points, bands at 120 k-points) on 16 vCPUs (Intel Xeon), summing to 15 min.", "r²SCAN+SOC single point with band energies (36 atoms, 36 k-points, bands at 14 k-points): 3.4 min on 16 vCPUs (AMD EPYC).", "Together these used 21 vCPU-hours."]}}